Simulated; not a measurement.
{"formula": "AgGa2AsSe2", "space_group": "I-4m2", "property": "point defect", "of": {"defect": "As on Se's site"}, "method": {"name": "HSE06 supercell at one k-point, with the atoms held where r²SCAN+rVV10 left them after a search in PBEsol, and corrected for its size", "program": "VASP 6.6.1, with our DFT code for the band gap and the permittivities, and pydefect 0.10.1 for the correction", "known_error": "This sort of defect wasn't checked systematically, but donors' levels deeper than 0.1 eV were 0.3 eV from measured ones on average, and anion vacancies' 0.5 eV; it binds localised holes less deeply than our study in r²SCAN, by up to 2 eV in the widest gaps."}, "notes": ["Charges from +1 to −1 were calculated, in a supercell of 54 atoms whose images lie 11.9 Å apart. There, at one mean-value k-point, away from Γ, VASP relaxed nine defect structures with PBEsol, and then, with r²SCAN+rVV10, the best at each charge that the defect held. A relaxation stops, often at its first step in the second functional, once it is predicted to gain under 4 meV more in the first or 8 meV in the second, and that gain is counted. One that runs out of steps may have up to 50 meV left. The size correction (after Kumagai and Oba) uses a static permittivity of 9.8 to 11.4 by axis, from our DFT code's perturbation theory with r²SCAN. That functional gives this crystal a direct gap of only 0.40 eV, so the permittivity is a rough one, from a coarse k-mesh that avoids the points of high symmetry.", "Only the nearest neighbours are listed, so longer bonds may be left out.", "The remaining notes are on the crystal's structure and ground state.", "r²SCAN+rVV10 puts Cu's and Ag's filled d levels too high, so such a compound's gap is typically 0.6 to 1.1 eV too narrow, and can close."], "values": {"host_band_gap_eV": 0.92, "further_charges_may_be_stable": true}, "structure": {"cell": {"a": 3.963, "c": 18.236}, "sites": [["Ag", "2a", 0, 0, 0], ["Ga", "4e", 0, 0, 0.3273], ["As", "2c", 0, 0.5, 0.25], ["Se", "4f", 0, 0.5, 0.5946]], "relaxed_in": "r²SCAN+rVV10", "starting_structure": "a calculated one, made by putting other elements into a structure from the Materials Project or the Crystallography Open Database and relaxing it with the learned potential PET-OMat"}, "ground_state": {"method": "r²SCAN+rVV10", "program": "our DFT code", "energy_above_hull_meV_per_atom": 24, "magnetic_order": "none"}, "notes_on_the_results": {"notes": ["VASP then ran HSE06 on four of the defect's structures and on the perfect cell, with the atoms held. Those are the states that were stable in r²SCAN or might become so, and the hybrid hasn't tested any other charge. The valence-band top is the perfect cell's highest level, moved by r²SCAN's step from its k-point to the true top, and the gap of 0.9 eV is HSE06's by our DFT code.", "As the Fermi level rises through the gap, the defect's charge goes from 0 to −1. (0/−1) lies 0.77 eV above the valence-band top and 0.15 eV below the conduction-band bottom. No positive state was found to be stable in the gap (but no starting structure put a second hole into the first one's distortion).", "Counting from the valence-band top, the study from r²SCAN+rVV10's energies, in the same gap, has (0/−1) at 0.84 eV. That study's energy at a charge of 0 isn't plain r²SCAN's, whose self-interaction tends to spread a carrier. The trapped hole's energy is taken from its orbital, as calculated in the same structure without that carrier.", "At a charge of −1, it has 2 Ga at 2.38 Å and 2 Ag at 2.48 to 2.57 Å, where Se had 2 Ga at 2.44 Å and 2 Ag at 2.63 Å. At a charge of 0, with one unpaired electron and 39% of the atoms' spin on one As, it has 2 Ga at 2.41 Å and 2 Ag at 2.49 to 2.59 Å, where Se had 2 Ga at 2.44 Å and 2 Ag at 2.63 Å.", "With self-interaction taken out, the study in r²SCAN traps a hole 0.84 eV from the valence-band top, at a charge of 0. Methods can differ by half an eV or more on such a carrier, even on one structure."]}, "run_times": {"this_property": ["Our DFT code, r²SCAN single point, 2 runs (6 atoms): 11 s (256 k-points) and 16 s (64 k-points) on 4 vCPUs.", "Our DFT code, r²SCAN single point with band energies, 4 runs (6 atoms): from 9 s (243 k-points, bands at 3 k-points) to 15 s (243 k-points, bands at 87 k-points) on 4 vCPUs, summing to 43 s.", "Our DFT code, HSE06 single point, 2 runs (6 atoms, 147 k-points): 32 to 40 s each on 16 vCPUs (AMD EPYC).", "Our DFT code, r²SCAN DFPT permittivity and Born charges with their ground state (6 atoms, 64 k-points): 4.3 min on 4 vCPUs (AMD EPYC).", "Our DFT code, r²SCAN DFPT Γ-point phonons with their ground state (6 atoms, 64 k-points): 12 min on 4 vCPUs (AMD EPYC).", "pydefect, finite-size charge corrections, 16 runs: 2 to 4 s each on 4 vCPUs (AMD EPYC), summing to 46 s.", "Its runs, timed or not, include those on the perfect crystal, and the semilocal search for the defect's structures."]}}